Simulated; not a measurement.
{"formula": "Ni3BAs", "space_group": "C2/m", "property": "plasma frequency and Fermi velocity", "method": {"name": "r²SCAN", "program": "The DFT code and BoltzTraP2 26.3.1", "known_error": "In our tests on 28 metals, its plasma frequencies missed the measured ones by 13% in the median and were mostly too high, most of all in the magnets Fe and FeSn, at 1.7 and 2.6 times the measured."}, "notes": ["BoltzTraP2 interpolated the bands from 575 irreducible k-points. The sums over the Fermi surface are at 300 K, without spin–orbit coupling. The plasma frequency is Drude's, unscreened. All electrons are taken to have one mean free path λ, which isn't calculated. Correlations that make electrons heavier are left out."], "values": {"plasma_frequency_eV": 3.51, "rms_fermi_velocity_1e5_m_per_s": 3.77, "resistivity_times_mean_free_path_1e-16_ohm_m2": 15.9, "lowest_plasma_frequency_eV": 3.05, "highest_plasma_frequency_eV": 4.2, "resistivity_times_mean_free_path_along_best_axis_1e-16_ohm_m2": 11.4, "resistivity_times_mean_free_path_along_worst_axis_1e-16_ohm_m2": 21.9}, "structure": {"cell": {"a": 12.136, "b": 3.067, "c": 5.988, "beta": 103.55}, "sites": [["Ni", "4i", 0.1026, 0, 0.1103], ["Ni", "4i", 0.2262, 0, 0.7697], ["Ni", "4i", 0.3914, 0, 0.5427], ["B", "4i", 0.2171, 0, 0.4171], ["As", "4i", 0.433, 0, 0.1843]], "relaxed_in": "r²SCAN", "starting_structure": "a calculated one from the Alexandria database"}, "ground_state": {"method": "r²SCAN", "program": "dft", "energy_above_hull_meV_per_atom": 67, "magnetic_order": "none"}, "notes_on_the_results": {"notes": ["The plasma frequency is 4.20 eV at 18° from [10−1], 3.18 at 20° from [101] and 3.05 along b, with a root mean square of 3.51. On their own k-mesh, these sums have 0.36 states per eV and atom at the Fermi level.", "The resistivity times λ is 11.4 × 10⁻¹⁶ Ω m² at 21° from [10−1], 18.1 at 17° from [101] and 21.9 along b, with a harmonic mean of 15.9."]}, "run_times": {"this_property": ["r²SCAN single point with band energies, 3 runs (10 atoms, 450 k-points): from 9 s (bands at 205 k-points) to 19 s (bands at 575 k-points) on 16 vCPUs (AMD EPYC), summing to 43 s.", "BoltzTraP2, band interpolation and Boltzmann transport, 2 runs (10 atoms): 3 s (5 bands, 205 irreducible k-points) and 4 s (6 bands, 575 irreducible k-points) on 4 vCPUs (Intel Xeon).", "Together these used 12 vCPU-minutes."]}}